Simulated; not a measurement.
{"formula": "Ra2BiCmO6", "space_group": "C2/m", "property": "band gap", "method": {"name": "HSE06, without phonons or spin–orbit coupling", "program": "dft", "known_error": "We have no test on such magnets, and in our tests on four magnetic dioxides of actinides HSE06 missed the measured gap by 0.3 eV on average."}, "notes": ["Whether the gap is direct is judged in the zone of the magnetic cell, which is twice as large as the crystal's primitive cell and folds its bands.", "Spin–orbit coupling, which is left out, may narrow this gap.", "In our tests on 266 insulators with bismuth, it took 0.45 eV off the gap in the median, and up to 1.7.", "HSE06 with spin–orbit coupling isn't set up here for magnets.", "The remaining notes are on the crystal's structure and ground state.", "Nearly all the compounds of Cm and Ra from which the hull is built are copies of like elements' compounds, so a missing competing phase is likelier than usual.", "The ground state's two gaps alone don't show whether spin–orbit coupling has inverted the bands.", "r²SCAN can choose the wrong magnetic order, or give one to a crystal that really has none."], "values": {"band_gap_eV": 1.98, "gap_type": "indirect", "least_direct_gap_eV": 2.45, "band_gap_with_spin_orbit_eV": null}, "structure": {"cell": {"a": 10.778, "b": 6.22, "c": 6.238, "beta": 125.32}, "sites": [["Ra", "4i", 0.2503, 0, 0.7511], ["Bi", "2a", 0, 0, 0], ["Cm", "2d", 0, 0.5, 0.5], ["O", "4i", 0.2401, 0, 0.273], ["O", "8j", 0.0169, 0.2408, 0.777]], "relaxed_in": "r²SCAN", "starting_structure": "a guess, made by putting other elements into another crystal's structure, with its cell estimated from like compounds, by learned potentials and a fit to DFT's volumes"}, "ground_state": {"method": "r²SCAN", "program": "dft", "energy_above_hull_meV_per_atom": 0, "band_gap_eV": 0.9, "band_gap_with_spin_orbit_eV": 0.6, "magnetic_order": "antiferromagnetic"}, "run_times": {"this_property": ["HSE06 single point with band energies (20 atoms, 18 k-points, bands at 5 k-points, spin-polarised): 12 min on 32 vCPUs (Intel Xeon)."]}}